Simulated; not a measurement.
{"formula": "Li4InAsO6", "space_group": "C2", "property": "point defect", "of": {"defect": "Mo on As's site"}, "method": {"name": "r²SCAN supercell at one k-point, searched from several starting structures in PBEsol, corrected for its size, and set against HSE06's band edges", "program": "VASP 6.6.1, with our DFT code for the band edges and the permittivity, and pydefect 0.10.1 for the correction"}, "notes": ["Charges from +1 to −3 were calculated, in a supercell of 96 atoms whose images lie 10.2 Å apart. There, at one mean-value k-point, away from Γ, VASP relaxed 23 defect structures with PBEsol, and then, with r²SCAN, the best at each charge that the defect held. A relaxation stops, often at its first step in the second functional, once it is predicted to gain under 4 meV more in the first or 8 meV in the second, and that gain is counted. One that runs out of steps may have up to 50 meV left. The size correction (after Kumagai and Oba) uses a static permittivity of 12.1 to 18.3 by axis.", "Where Mo has a partly filled d or f shell, its levels are less sure, since r²SCAN misplaces such a shell.", "Each charge's spin was chosen at a k-point that splits degenerate levels, and in PBEsol unless another came close there, so a higher one may be the true one. Only the nearest neighbours are listed, so longer bonds may be left out. HSE06 often makes so wide a gap too narrow, by a few tenths of an eV or, in the widest, by over 2 eV, so levels may lie further from one edge or both than is given, and one just inside the true gap may be missed. The edges' error also passes into the formation energies of charged states, and of those with a shallow or localised carrier.", "The remaining notes are on the crystal's structure and ground state.", "The gap in r²SCAN is typically 20 to 30% too narrow, by our tests."], "caution": "Some of these results are doubtful; see the notes after them.", "structure": {"cell": {"a": 5.172, "b": 9.079, "c": 5.083, "beta": 109.05}, "sites": [["Li", "2a", 0, 0, 0], ["Li", "2a", 0, 0.2927, 0], ["Li", "2a", 0, 0.6666, 0], ["Li", "2b", 0, 0.819, 0.5], ["In", "2b", 0, 0.4836, 0.5], ["As", "2b", 0, 0.152, 0.5], ["O", "4c", 0.218, 0.0094, 0.729], ["O", "4c", 0.2222, 0.1524, 0.2791], ["O", "4c", 0.2166, 0.2977, 0.7289]], "relaxed_in": "r²SCAN", "starting_structure": "a calculated one from the Open Quantum Materials Database"}, "values": {"host_band_gap_eV": 4.89, "stable_charges": [1, 0, -1], "further_charges_may_be_stable": true, "transition_levels": [{"charges": "+1/0", "above_valence_band_eV": 2.89, "below_conduction_band_eV": 2.0}, {"charges": "0/-1", "above_valence_band_eV": 3.63, "below_conduction_band_eV": 1.26}], "formation_energy_with_fermi_level_at_valence_band_top_eV": {"+1": -2.68, "0": 0.22, "-1": 3.85}, "formation_energy_with_fermi_level_in_mid_gap_eV": -0.23, "growth_for_these_energies": {"favours_the_defect": "most", "chemical_potentials_from_elements_at_0_K_eV": {"Mo": -1.9, "As": -0.29}, "in_equilibrium_with": ["the phases into which the crystal would decompose, in its place", "solid Li₃AsO₄ from the Materials Project", "solid LiInO₂ from the Materials Project", "solid InAs from the Materials Project", "solid In₂O₃ from the Materials Project", "solid Li₄MoO₅"]}, "unpaired_electrons": {"+1": 0, "0": 1, "-1": 2}, "capture_of_a_carrier": {"charge_before": 0, "captures": "hole", "zero_phonon_line_eV": 2.89, "relaxation_energy_eV": 1.07, "mean_phonon_energy_meV": 76, "huang_rhys_factor": 14.2, "classical_barrier_to_nonradiative_capture_eV": 0.77, "emission_peak_if_radiative_eV": 1.82, "emission_width_at_300_K_eV": 0.71}}, "ground_state": {"method": "r²SCAN", "program": "our DFT code", "energy_above_hull_meV_per_atom": 89, "magnetic_order": "none"}, "notes_on_the_results": {"notes": ["Aligned by the mean electrostatic potential, HSE06's valence-band top lies 0.82 eV below r²SCAN's, and its conduction-band bottom 0.29 eV above r²SCAN's, whose gap is 3.78 eV with the supercell's settings. Unless it is said below, a deep level stays put while those edges move, so its depth changes by that edge's shift.", "At a charge of +1, it has 6 O at 1.91 to 1.95 Å, where As had 6 O at 1.86 Å. At a charge of 0, with one unpaired electron and 82% of the atoms' spin on one Mo, it has 6 O at 1.91 to 2.05 Å, where As had 6 O at 1.86 Å. At a charge of −1, with two unpaired electrons and 89% of the atoms' spin on one Mo, it has 6 O at 2.01 to 2.08 Å, where As had 6 O at 1.86 Å. At a charge of −3, with two unpaired electrons and 88% of the atoms' spin on one Mo, it has 6 O at 2.00 to 2.12 Å, where As had 6 O at 1.86 Å.", "These energies put the crystal 89 meV per atom above its competing phases of other formulas, so it is taken as level with them, which narrows the chemical potentials' range or fixes them.", "At a charge of 0 the defect can capture a hole from the valence-band top, which frees 2.89 eV. The atoms then move, by 1.3 amu^½ Å in mass-weighted distance, and give 1.07 eV to phonons, so the emission peaks at 1.82 eV. Of that relaxation, 0.47 eV is the correction for the cell's size, mostly for the ions' polarisation beyond it. The motion and its forces are only those within the cell. By the forces that set off that motion, the phonons' mean energy is 76 meV, and so the Huang–Rhys factor is 14. That makes the band 0.67 eV wide at half its height in the cold, and 0.71 eV at 300 K. The two states' parabolas cross 0.77 eV up, which is the classical barrier to capture without light. Any error in HSE06's gap passes into these energies. Stiff modes rule the phonons' mean energy, so the Huang–Rhys factor is a lower bound. The hole is taken from its band's edge, though by this method it first traps itself in this crystal, by 0.71 eV, which would lower the zero-phonon line by as much. In our tests in GaN, this method's emission peaks were 0.15 to 0.9 eV too low.", "At a charge of −3, but for the move of the conduction-band bottom to HSE06's, electrons are bound hardly more deeply than in the perfect crystal, if at all, and may lie on the host. So that charge isn't counted. Whether a charge more negative than −1 is stable isn't known, since that turns on an energy that this method can't give.", "These numbers aren't settled, and are only for information. With the Fermi level at the valence-band top, the formation energy came out at 8.34 eV at a charge of −2 and 12.62 eV at −3. Counted from the valence-band top, the runs put the level (−1/−3) at 4.39 eV.", "O₂ is taken as no richer than at 1000 K and 1 bar, and all else is at 0 K. With the Fermi level less than 2.68 eV above the valence-band top, or less than 1.04 eV below the conduction-band bottom, its energy is below zero, so it would form until it had pushed the Fermi level back. No growth is in equilibrium with so unstable a crystal. Its own atoms' chemical potentials are on average 0.09 eV higher than those that are used, and one element's may be many times that, which would shift the formation energies, but not the levels."], "on_the_method": {"known_error": "Twenty donors' levels were 0.15 eV from measured ones on average, but the seven deeper than 0.1 eV were 0.4 off and the worst 1.4; formation energies were 0.5 eV off for Schottky and Frenkel pairs, nearly all in halides, and a like calculation of neutral oxygen vacancies was 0.8 eV off."}}, "run_times": {"this_property": ["Our DFT code, r²SCAN single point (12 atoms, 100 k-points): 17 s on 4 vCPUs (Intel Xeon).", "Our DFT code, HSE06 single point with band energies (12 atoms, 48 k-points, bands at 1 k-point): 2.2 min on 16 vCPUs (Intel Xeon).", "Our DFT code, r²SCAN single point with band energies (12 atoms, 192 k-points, bands at 4 k-points): 28 s on 4 vCPUs (Intel Xeon).", "Our DFT code, r²SCAN DFPT Γ-point phonons, permittivity and Born charges with their ground state (12 atoms, 100 k-points, further k-points of its own for the field's response): 37 s on 16 vCPUs (Intel Xeon).", "pydefect, finite-size charge corrections, 28 runs: 1 to 3 s each on 4 vCPUs (AMD EPYC), summing to 56 s.", "Its runs, timed or not, include those on the perfect crystal, and any on an element, but not those behind its hull of competing phases."]}}